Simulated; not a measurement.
{"formula": "C7H9Br4NTi", "space_group": "Aea2", "property": "electric field gradients and quadrupole couplings", "method": {"name": "r²SCAN+rVV10", "program": "dft", "known_error": "In our tests on 74 crystals, 83 quadrupole couplings of various elements lay typically 10% from the measured ones, and within 25% four times in five, though small ones can be far off."}, "notes": ["The gradients are for atoms at rest. Vzz is the tensor's principal value of largest size. A coupling is the size of eQVzz/h, for the isotope's tabulated quadrupole moment Q (Stone, IAEA, INDC(NDS)-0833, 2021). A site's number counts its element's sites in the structure's order.", "Our tests had no ²H, and no ¹⁴N in a molecule. Where water or a CH₃, NH₃ or NH₄ group turns, a measured coupling is an average, and can be far smaller.", "The remaining notes are on the crystal's structure and ground state.", "In a crystal of molecules, the gap in r²SCAN+rVV10 was typically 35 to 45% narrower than by G₀W₀ in our tests."], "caution": "Some of these results are doubtful; see the notes after them.", "structure": {"cell": {"a": 10.966, "b": 11.601, "c": 9.777}, "sites": [["N", "4a", 0, 0, 0], ["H", "4a", 0, 0, 0.3927], ["H", "8b", 0.0542, 0.2197, 0.9175], ["H", "8b", 0.1052, 0.1565, 0.262], ["H", "8b", 0.1574, 0.2427, 0.0531], ["H", "8b", 0.1921, 0.1408, 0.9244], ["Ti", "4a", 0, 0, 0.7779], ["C", "4a", 0, 0, 0.2819], ["C", "8b", 0.0572, 0.0856, 0.0682], ["C", "8b", 0.0584, 0.0869, 0.2101], ["C", "8b", 0.1185, 0.1772, 0.9864], ["Br", "8b", 0.0946, 0.133, 0.6283], ["Br", "8b", 0.1852, 0.3869, 0.3175]], "relaxed_in": "r²SCAN+rVV10", "starting_structure": "a measured one from the Crystallography Open Database"}, "values": {"sites": {"N": {"Vzz_1e21_V_per_m2": -4.01, "asymmetry": 0.44, "isotope": "14N", "quadrupole_coupling_size_MHz": 1.98, "highest_NQR_line_MHz": 1.7}, "H1": {"Vzz_1e21_V_per_m2": 2.82, "asymmetry": 0.04, "isotope": "2H", "quadrupole_coupling_size_MHz": 0.195, "highest_NQR_line_MHz": 0.148}, "H2": {"Vzz_1e21_V_per_m2": 2.74, "asymmetry": 0.03, "isotope": "2H", "quadrupole_coupling_size_MHz": 0.19, "highest_NQR_line_MHz": 0.144}, "H3": {"Vzz_1e21_V_per_m2": 2.84, "asymmetry": 0.07, "isotope": "2H", "quadrupole_coupling_size_MHz": 0.196, "highest_NQR_line_MHz": 0.151}, "H4": {"Vzz_1e21_V_per_m2": 2.77, "asymmetry": 0.04, "isotope": "2H", "quadrupole_coupling_size_MHz": 0.192, "highest_NQR_line_MHz": 0.146}, "H5": {"Vzz_1e21_V_per_m2": 2.74, "asymmetry": 0.03, "isotope": "2H", "quadrupole_coupling_size_MHz": 0.189, "highest_NQR_line_MHz": 0.143}, "Ti": {"Vzz_1e21_V_per_m2": 5.44, "asymmetry": 0.2, "isotope": "49Ti", "quadrupole_coupling_size_MHz": 32.5, "highest_NQR_line_MHz": 6.93}, "C1": {"Vzz_1e21_V_per_m2": 4.14, "asymmetry": 0.02}, "C2": {"Vzz_1e21_V_per_m2": -2.79, "asymmetry": 0.95}, "C3": {"Vzz_1e21_V_per_m2": 2.64, "asymmetry": 0.2}, "C4": {"Vzz_1e21_V_per_m2": 0.93, "asymmetry": 0.54}, "Br1": {"Vzz_1e21_V_per_m2": 20.0, "asymmetry": 0.3, "Vzz_axis": "towards a neighbouring Ti", "isotope": "79Br", "quadrupole_coupling_size_MHz": 149, "highest_NQR_line_MHz": 75.6}, "Br2": {"Vzz_1e21_V_per_m2": 17.4, "asymmetry": 0.48, "Vzz_axis": "towards a neighbouring Ti", "isotope": "79Br", "quadrupole_coupling_size_MHz": 130, "highest_NQR_line_MHz": 67.4}}}, "ground_state": {"method": "r²SCAN+rVV10", "program": "dft", "energy_above_hull_meV_per_atom": 111, "magnetic_order": "none"}, "notes_on_the_results": {"notes": ["By Löwdin's projections, Br1's p orbital along the axis of Vzz holds 1.63 electrons, and the two across it 1.84 each on average; Br2's p orbital along the axis of Vzz holds 1.68 electrons, and the two across it 1.86 each on average. These counts move charge from anions to cations, so they compare only between sites with like neighbours, and to about 0.03 electron. In our tests such counts followed large changes of a gradient, but not always those of about 10%.", "Where the asymmetry is near 1, Vzz's sign and axis say little.", "The remaining notes are on the crystal's structure and ground state.", "The crystal's relaxation began in space group C2 with 44 atoms in the primitive cell, and ended within 0.03 Å of the higher symmetry of space group Aea2."]}, "run_times": {"this_property": ["r²SCAN+rVV10 single point with electric field gradients (44 atoms, 72 k-points): 28 s on 16 vCPUs (Intel Xeon).", "r²SCAN+rVV10 single point (44 atoms, 72 k-points): 36 s on 16 vCPUs (AMD EPYC).", "Together these used 17 vCPU-minutes."]}}